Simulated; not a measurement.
{"material": "P6₃/mmc Ti₃Al(0001) on R-3c InF₃(01-12)", "family": "metals on semiconductors and insulators", "design": {"substrate": "InF3", "film": "Ti3Al", "fit": 1}, "method": "One abrupt interface between two stoichiometric slabs in vacuum, at 0 K, with the film strained to the substrate. Indices are on the axes of each space group's standard setting. Each crystal was relaxed beforehand in r²SCAN+rVV10 in VASP. The learned potential PET-MAD ranked its faces and endings, and with D3 chose the arrangement, and but for magnetic metals and some other magnets set the film's thinning and inner displacements and each slab's far face, which DFT holds as they are. r²SCAN+rVV10 in our DFT code (PAW, 480 eV, dipole correction) relaxed up to 6 Å on each side of the interface, and the same atoms of each slab alone, for up to three pairs of endings. The values are those of the pair with the highest work of separation less the cost of its two cuts, which is the potential's less what the bare slabs gain in DFT. Band edges are those of the unstrained bulk crystals in HSE06, plus any spin–orbit shift from r²SCAN in VASP, lined up by the atoms' potentials in each slab's middle, and followed to the interface along any field there.", "check_against_measurements": {"summary": "The barriers were compared with published measurements on 249 pairs, whatever face was measured and with a pair's two barriers related by its measured gap, and were 0.45 eV off for electrons and 0.53 for holes (root mean square), with the largest misses on wide gaps. Their differences between two substrates under one metal beat predicting none, though for electrons only narrowly without the gaps of over 5 eV, but those between two metals on one substrate didn't: they were 0.44 eV off against 0.38, though 70% of those measured at 0.2 eV or more had the right sign. The works were compared with those of 62 pairs, mostly from liquid drops on ceramics or glass and then raised by 28% (the median by which the solid metals' calculated surface energies exceed their liquids' measured surface tensions), and were 0.76 J/m² too high on average, most of all on nitrides, SiC and diamond, and their differences were worse than predicting none (1.04 against 0.54 J/m²). The dipole is unchecked. Where two metals' barriers were calculated to differ by 0.65 eV or more, the measured difference was typically a third of that, so a ranking of metals is the calculation's, and may not hold in real contacts. The 25 electron barriers that were calculated at 0.6 eV or less, with 1.5 eV or more for holes, were 0.5 eV too low on average. About a fifth of the library was added after this comparison: most of its magnets, ordered alloys and semimetals, every crystal of over 24 atoms, and those with Pr, Nd or a noble gas. Eleven electron barriers with those metals, seven of them Cr's, were then 0.77 eV off, or 0.43 without Cr on BN, which was 2.2 eV too low. Three more were stopped unfinished.", "properties": {"electron barrier": {"bar": "missed, with an error in a change of substrate of 0.63 eV, against a bar of 0.40 and 1.31 for predicting no change", "least_change_taken_as_resolved": "0.65 eV"}, "hole barrier": {"bar": "missed, with an error in a change of substrate of 0.80 eV, against a bar of 0.40 and 1.71 for predicting no change", "least_change_taken_as_resolved": "0.8 eV"}}, "failed": {"a barrier's change between two metals on one substrate": "an error of 0.44 eV, against a bar of 0.40 and 0.38 for predicting no change", "work of separation": "an error in a change of 1.04 J/m², against a bar of 0.45 and 0.54 for predicting no change"}}, "known_limit": "Against measurements of liquid metals on crystals with a gap, this method's works of separation did worse than predicting no change. They are those of ideal, clean faces, and can be many times the measured ones, above all on diamond, SiC and nitrides. Our DFT code often warns that a k-mesh, which is shifted off Γ, lacks the crystal's symmetry. For 107 bulk crystals with that warning, the HSE06 gaps were within 0.1 eV of VASP's. Its effect on the slabs is untested.", "warnings": ["Nothing tests how far the two crystals would react in time, or whether this interface could be grown. Other faces, endings or oxygen contents can give very different values."], "caution": "Some of these results are doubtful; see the notes after them.", "substrate": {"formula": "InF3", "space_group": "R-3c", "lattice_lengths_A": [5.083, 5.083, 14.821], "face": "(01-12)", "cells_in_the_ending": 1, "outer_planes_before_relaxing": "F, F₂ at 1.3 Å, In₂ at 1.9 Å, F₂ at 2.5 Å (the cut goes through a plane of F₂, and leaves it partly filled, with F)", "on_the_relaxed_bare_face": "each element's outermost atom lies at a depth of 0.0 Å for F and 1.3 Å for In", "hse06_gap_eV": 6.44, "r2scan_rvv10_gap_without_spin_orbit_coupling_eV": 5.04, "spin_orbit_coupling_included": true, "bare_ionisation_energy_eV": 10.74, "bare_electron_affinity_eV": 4.3}, "film": {"formula": "Ti3Al", "space_group": "P6_3/mmc", "lattice_lengths_A": [5.74, 5.74, 4.624], "face": "(0001)", "cells_in_the_ending": 1, "outer_planes_before_relaxing": "Ti₃Al, Ti₃Al at 2.3 Å", "on_the_relaxed_bare_face": "each element's outermost atom lies at a depth of 0.0 Å for Al and 0.1 Å for Ti", "note": "The lattice lengths are the unstrained crystal's, and the bare levels the strained film's.", "bare_work_function_eV": 4.32}, "fit": "2 cells of Ti₃Al(0001) on 2 of InF₃(01-12), with [11-20] along [01-1-1], in 58.4 Å² and 120 atoms; the film is strained by +2.2% and +0.1% in the plane and −0.5% along its normal", "values": {"electron_barrier_eV": -0.03, "hole_barrier_eV": 6.46, "work_of_separation_J_per_m2": 2.92, "shortest_distance_across_A": 1.85, "interface_dipole_eV": 0.04}, "standard_errors": {"electron_barrier_eV": 0.2, "hole_barrier_eV": 0.2, "interface_dipole_eV": 0.2}, "definitions": {"electron_barrier_eV": "The substrate's conduction edge less the Fermi level.", "hole_barrier_eV": "The Fermi level less the substrate's valence edge.", "work_of_separation_J_per_m2": "The energy to part the interface into two relaxed slabs, with the film still strained.", "shortest_distance_across_A": "The shortest distance between an atom of the substrate and one of the film.", "interface_dipole_eV": "How far joining raises the film's levels against the substrate's, from where a common vacuum level puts them.", "standard_errors": "Rough allowances for tied endings, a field in a slab, charge in r²SCAN's bands or a semimetal's gap on the k-mesh. They aren't statistical, and leave out the method's own error."}, "search": ["the learned potential PET-MAD, with D3's dispersion, relaxed 32 placings, and has a work of separation of 3.10 J/m² for this one", "InF₃ ends, before relaxing and in one cell of its face, in F, F₂ at 1.3 Å, In₂ at 1.9 Å, F₂ at 2.5 Å (the cut goes through a plane of F₂, and leaves it partly filled, with F)", "Ti₃Al ends, before relaxing and in one cell of its face, in Ti₃Al, Ti₃Al at 2.3 Å"], "other_endings": [], "bonding": "shortest distance across 1.85 Å (Al–F, the film's atom first); contacts within 1.17 times their covalent radii and 0.7 Å of both atoms' shortest: Al–F 3.4 per nm² at 1.85–1.88 Å, Ti–F 24.0 per nm² at 2.00–2.26 Å", "structure": {"cell_A": [[0.0, 5.746, 0.0], [-10.165, 0.0, 0.0], [0.0, 0.0, 43.2]], "symbols": "F F F In In F F F F F F In In F F F F F F In In F F F F F F In In F F F F F F In In F F F F F F In In F F F F F F In In F F F F F F In In F F F F F F In In F F F F F F In In F F F Ti Ti Ti Al Ti Ti Ti Al Ti Ti Ti Al Ti Ti Ti Al Ti Ti Ti Al Ti Ti Ti Al Ti Ti Ti Al Ti Ti Ti Al Ti Ti Ti Al Ti Ti Ti Al", "substrate_atoms": 80, "positions_from_the_learned_potential_A": [[-3.43, 5.46, 6.96], [-0.82, 0.68, 8.22], [-1.53, 3.51, 8.13], [-2.54, 5.3, 8.68], [-5.11, 2.41, 8.93], [-4.16, 4.13, 9.41], [-3.38, 1.41, 9.34], [-0.89, 2.15, 10.77], [-1.83, 5.04, 10.65], [-3.43, 2.97, 12.01], [-4.21, 0.09, 12.01], [-5.08, 1.88, 12.61], [-2.54, 4.75, 12.61], [-1.67, 0.8, 13.21], [-0.87, 3.67, 13.21], [-3.35, 4.44, 14.5], [-4.28, 1.56, 14.5], [-0.87, 5.2, 15.8], [-1.67, 2.33, 15.8], [-2.54, 4.12, 16.4], [-5.08, 1.25, 16.4], [-4.21, 3.04, 17.0], [-3.41, 0.17, 17.0], [-0.81, 0.94, 18.29], [-1.74, 3.81, 18.29], [-3.41, 1.71, 19.58], [-4.21, 4.58, 19.58], [-5.06, 0.62, 20.14], [-2.58, 3.51, 20.13], [-1.71, 5.3, 20.71], [-1.08, 2.21, 20.93], [-3.13, 3.12, 22.14], [-3.86, 0.49, 21.88], [-0.68, 2.41, 23.61], [-1.73, 5.2, 23.59], [-2.15, 1.29, 22.77], [-4.42, 3.96, 24.5], [-2.37, 0.13, 25.95], [-3.13, 1.92, 24.59], [-9.6, 0.69, 25.77], [-8.52, 5.46, 6.96], [-5.9, 0.68, 8.22], [-6.62, 3.51, 8.13], [-7.62, 5.3, 8.68], [-0.03, 2.41, 8.93], [-9.24, 4.13, 9.41], [-8.46, 1.41, 9.34], [-5.97, 2.15, 10.77], [-6.92, 5.04, 10.65], [-8.51, 2.97, 12.01], [-9.29, 0.09, 12.01], [-10.17, 1.88, 12.61], [-7.62, 4.75, 12.61], [-6.76, 0.8, 13.21], [-5.95, 3.67, 13.21], [-8.43, 4.44, 14.5], [-9.36, 1.56, 14.5], [-5.95, 5.2, 15.8], [-6.76, 2.33, 15.8], [-7.62, 4.12, 16.4], [-10.17, 1.25, 16.4], [-9.3, 3.04, 17.0], [-8.49, 0.17, 17.0], [-5.89, 0.94, 18.29], [-6.82, 3.81, 18.29], [-8.49, 1.71, 19.58], [-9.3, 4.58, 19.58], [-10.13, 0.6, 20.1], [-7.6, 3.52, 20.16], [-6.68, 5.29, 20.85], [-6.01, 2.34, 20.82], [-8.51, 3.42, 22.03], [-9.87, 0.26, 22.12], [-5.71, 2.72, 23.53], [-5.54, 5.49, 23.69], [-7.29, 1.11, 23.23], [-9.69, 4.3, 23.82], [-7.25, 0.3, 25.88], [-7.43, 3.14, 25.88], [-5.22, 1.58, 25.95], [-8.43, 4.69, 36.14], [-0.63, 0.29, 36.14], [-8.43, 1.64, 36.14], [-0.76, 3.17, 36.24], [-1.61, 4.59, 33.93], [-9.29, 3.17, 33.93], [-1.62, 1.75, 33.93], [-9.23, 0.3, 33.87], [-8.4, 4.63, 31.6], [-0.7, 0.29, 31.6], [-8.39, 1.72, 31.6], [-0.76, 3.17, 31.6], [-1.63, 4.6, 29.38], [-9.32, 3.2, 29.27], [-1.68, 1.77, 29.28], [-9.24, 0.31, 29.27], [-8.56, 4.66, 26.81], [-0.82, 0.32, 27.16], [-8.42, 1.77, 27.07], [-0.8, 3.23, 27.09], [-3.35, 1.81, 36.14], [-5.71, 3.17, 36.14], [-3.35, 4.52, 36.14], [-5.84, 0.29, 36.24], [-6.7, 1.72, 33.93], [-4.21, 0.29, 33.93], [-6.7, 4.62, 33.93], [-4.15, 3.17, 33.87], [-3.32, 1.76, 31.6], [-5.79, 3.17, 31.6], [-3.3, 4.59, 31.6], [-5.84, 0.29, 31.6], [-6.74, 1.75, 29.35], [-4.22, 0.32, 29.27], [-6.75, 4.62, 29.28], [-4.17, 3.15, 29.29], [-3.26, 1.88, 26.72], [-5.83, 3.15, 27.15], [-3.32, 4.58, 27.15], [-5.88, 0.27, 27.13]], "relaxed_positions_A": [[-3.43, 5.46, 6.96], [-0.82, 0.68, 8.22], [-1.53, 3.51, 8.13], [-2.54, 5.3, 8.68], [-5.11, 2.41, 8.93], [-4.16, 4.13, 9.41], [-3.38, 1.41, 9.34], [-0.89, 2.15, 10.77], [-1.83, 5.04, 10.65], [-3.43, 2.97, 12.01], [-4.21, 0.09, 12.01], [-5.08, 1.88, 12.61], [-2.54, 4.75, 12.61], [-1.67, 0.8, 13.21], [-0.87, 3.67, 13.21], [-3.35, 4.44, 14.5], [-4.28, 1.56, 14.5], [-0.87, 5.2, 15.8], [-1.67, 2.33, 15.8], [-2.54, 4.12, 16.4], [-5.08, 1.25, 16.4], [-4.21, 3.04, 17.0], [-3.41, 0.17, 17.0], [-0.81, 0.94, 18.29], [-1.74, 3.81, 18.29], [-3.41, 1.71, 19.58], [-4.21, 4.58, 19.58], [-5.05, 0.62, 20.19], [-2.58, 3.5, 20.16], [-1.69, 5.28, 20.68], [-1.1, 2.19, 20.95], [-3.17, 3.16, 22.15], [-3.81, 0.51, 21.89], [-0.62, 2.42, 23.57], [-1.7, 5.27, 23.57], [-2.24, 1.39, 22.93], [-4.58, 4.09, 24.58], [-2.44, 0.17, 26.0], [-3.11, 2.11, 24.7], [-9.62, 0.64, 25.87], [-8.52, 5.46, 6.96], [-5.9, 0.68, 8.22], [-6.62, 3.51, 8.13], [-7.62, 5.3, 8.68], [-0.03, 2.41, 8.93], [-9.24, 4.13, 9.41], [-8.46, 1.41, 9.34], [-5.97, 2.15, 10.77], [-6.92, 5.04, 10.65], [-8.51, 2.97, 12.01], [-9.29, 0.09, 12.01], [-10.17, 1.88, 12.61], [-7.62, 4.75, 12.61], [-6.76, 0.8, 13.21], [-5.95, 3.67, 13.21], [-8.43, 4.44, 14.5], [-9.36, 1.56, 14.5], [-5.95, 5.2, 15.8], [-6.76, 2.33, 15.8], [-7.62, 4.12, 16.4], [-10.17, 1.25, 16.4], [-9.3, 3.04, 17.0], [-8.49, 0.17, 17.0], [-5.89, 0.94, 18.29], [-6.82, 3.81, 18.29], [-8.49, 1.71, 19.58], [-9.3, 4.58, 19.58], [-10.13, 0.6, 20.15], [-7.62, 3.52, 20.2], [-6.72, 5.32, 20.8], [-5.98, 2.38, 20.79], [-8.56, 3.36, 22.0], [-9.72, 0.17, 22.1], [-5.68, 2.74, 23.49], [-5.61, 5.53, 23.51], [-7.33, 1.23, 23.33], [-9.69, 4.32, 23.84], [-7.27, 0.31, 25.92], [-7.44, 3.13, 25.95], [-5.19, 1.54, 25.97], [-8.43, 4.67, 36.2], [-0.63, 0.28, 36.2], [-8.43, 1.63, 36.2], [-0.76, 3.15, 36.31], [-1.62, 4.58, 34.0], [-9.3, 3.16, 33.99], [-1.62, 1.74, 34.0], [-9.24, 0.29, 33.93], [-8.4, 4.62, 31.67], [-0.71, 0.28, 31.66], [-8.39, 1.7, 31.67], [-0.76, 3.15, 31.67], [-1.64, 4.57, 29.42], [-9.3, 3.16, 29.35], [-1.66, 1.76, 29.37], [-9.22, 0.28, 29.34], [-8.64, 4.65, 26.8], [-0.87, 0.31, 27.25], [-8.47, 1.78, 27.14], [-0.82, 3.24, 27.18], [-3.35, 1.8, 36.2], [-5.72, 3.15, 36.2], [-3.35, 4.51, 36.2], [-5.84, 0.28, 36.31], [-6.7, 1.71, 34.0], [-4.21, 0.28, 33.99], [-6.7, 4.61, 34.0], [-4.16, 3.16, 33.93], [-3.32, 1.75, 31.67], [-5.79, 3.15, 31.66], [-3.31, 4.58, 31.67], [-5.85, 0.28, 31.67], [-6.7, 1.76, 29.39], [-4.2, 0.31, 29.33], [-6.7, 4.58, 29.35], [-4.17, 3.14, 29.38], [-3.28, 1.89, 26.88], [-5.8, 3.16, 27.19], [-3.34, 4.57, 27.21], [-5.92, 0.31, 27.19]], "largest_force_eV_per_A": 0.042}, "notes_on_the_results": {"warnings": ["InF₃'s bare levels, and so the dipole, are those of its partly filled plane, and may be far from a real surface's. So may the line-up, where the crystals hardly bond.", "The Fermi level has reached r²SCAN's own conduction band, whose carriers hold it back, so the barriers are less sure. The edges are read just behind the relaxed atoms.", "A negative barrier's size isn't reliable, since the edges were corrected after the charge had settled, and the k-mesh misses the band's extremum. It means that there is little or no barrier, and that the other is about the gap.", "The joined cell has rearranged, moving an atom of F in InF₃ by 3.0 Å, and another search could end elsewhere.", "The crystals have begun to react or mix, and the values include that. These atoms have lost at least half of their shortest bonds to their own crystal, and are bonded to the other: 3 F of InF₃ (from In to Ti) and 2 F of InF₃ (from In to Al).", "Alone, the slab of InF₃ has rearranged, moving an atom of F by 1.9 Å. Its bare levels are that slab's, and the work is measured against it.", "The calculated cell of InF₃ differs in shape from its measured one by over 5%, so the fit and the strains may not be the real crystal's."]}, "run_times": ["structure search with the learned potential PET-MAD and D3 (120 atoms): 270 s on 16 vCPUs (Intel Xeon).", "r²SCAN+rVV10 potentials and edges of a bulk crystal in our DFT code (8 atoms): 10 s on 16 vCPUs (AMD EPYC).", "HSE06 band edges of a bulk crystal in our DFT code (8 atoms): 8 s on 16 vCPUs (Intel Xeon).", "r²SCAN+rVV10 relaxation of a slab in our DFT code, 3 runs (40 to 120 atoms): 63 to 489 s each on 16 vCPUs (AMD EPYC, Intel Xeon).", "r²SCAN+rVV10 single point of a slab in our DFT code, 3 runs (40 to 120 atoms): 31 to 377 s each on 16 vCPUs (AMD EPYC, Intel Xeon)."]}